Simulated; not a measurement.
{"formula": "Sn3TeSeS", "space_group": "P2_1/m", "property": "Seebeck coefficient against doping and temperature", "of": {"carriers": "electrons"}, "method": {"name": "Boltzmann equation at a constant relaxation time, on HSE06's bands with spin–orbit coupling, as our own script fitted them to its levels and r²SCAN's", "program": "The DFT code and BoltzTraP2 26.3.1", "known_error": "In our tests on 16 doped crystals with gaps under 1 eV in r²SCAN, it missed 66 measured coefficients by 20 μV/K in the median, and nine in ten by under 70. Our checks add no k-points between the lines that a note describes, so a value can occasionally be off by several times what they show, above all where many bands cross near an edge, as in a supercell."}, "notes": ["The undoped values hang on the gap, and the coefficient above all on the assumption that electrons and holes have the same relaxation time. At 300 K they hold only for a perfect crystal, since a real one's defects can outnumber so few carriers.", "Each mass is that of one parabolic band with as many electrons and the same conductivity or Seebeck coefficient. Those are of the electrons alone, and count the undoped crystal's own among them.", "The values without an axis are for grains of all orientations side by side. In so low a symmetry the axes are the conductivity's principal ones, which are found anew at each doping and temperature.", "While one sign of carrier conducts, the coefficient depends on how the relaxation time changes with energy, and not on its length. The second set of values has scattering in proportion to the density of states, which in doped crystals missed measurements by more, nearly always falling short, and sometimes had the wrong sign.", "Doping only moves the Fermi level in the static crystal's bands, which is crude at 10²¹ per cm³. Phonon drag and polarons are left out, and whether the crystal can be so doped or so heated isn't calculated."], "caution": "Some of these results are doubtful; see the notes after them.", "structure": {"cell": {"a": 8.571, "b": 4.185, "c": 9.903, "beta": 106.61}, "sites": [["Sn", "2e", 0.0357, 0.25, 0.2821], ["Sn", "2e", 0.2833, 0.25, 0.9641], ["Sn", "2e", 0.5888, 0.25, 0.4051], ["Te", "2e", 0.7488, 0.25, 0.7776], ["Se", "2e", 0.1882, 0.25, 0.5662], ["S", "2e", 0.5789, 0.25, 0.137]], "relaxed_in": "r²SCAN+rVV10", "starting_structure": "a calculated one from the Alexandria database"}, "values": {"net_doping_per_cm3": [1e+18, 1e+19, 1e+20, 1e+21], "seebeck_coefficient_microvolt_per_K": {"300 K": [-334, -152, -43, null], "600 K": [-412, -234, -89, null], "900 K": [-235, -282, -136, null]}, "seebeck_coefficient_with_scattering_by_density_of_states_microvolt_per_K": {"300 K": [-288, -111, -13, null], "600 K": [-366, -180, -34, null], "900 K": [-312, -222, -59, null]}, "seebeck_coefficient_by_axis_microvolt_per_K": {"best conducting": {"300 K": [-334, -152, -46, null], "600 K": [-420, -236, -92, null], "900 K": [-110, -290, -136, null]}, "second": {"300 K": [-335, -153, -42, null], "600 K": [-415, -234, -87, null], "900 K": [-273, -283, -135, null]}, "third": {"300 K": [-334, -151, -43, null], "600 K": [-399, -233, -89, null], "900 K": [-342, -272, -138, null]}}, "conductivity_over_relaxation_time_1e18_per_ohm_m_s": {"300 K": [0.15, 1.5, 12, null], "600 K": [0.14, 1.4, 11, null], "900 K": [0.36, 1.3, 11, null]}, "conductivity_over_relaxation_time_by_axis_1e18_per_ohm_m_s": {"best conducting": {"300 K": [0.16, 1.6, 13, null], "600 K": [0.15, 1.5, 12, null], "900 K": [0.39, 1.4, 12, null]}, "second": {"300 K": [0.15, 1.4, 11, null], "600 K": [0.14, 1.3, 11, null], "900 K": [0.35, 1.3, 10, null]}, "third": {"300 K": [0.14, 1.4, 11, null], "600 K": [0.13, 1.3, 10, null], "900 K": [0.33, 1.2, 9.7, null]}}, "undoped_seebeck_coefficient_microvolt_per_K": {"300 K": -174, "600 K": -180, "900 K": -164}, "undoped_seebeck_coefficient_with_scattering_by_density_of_states_microvolt_per_K": {"300 K": -674, "600 K": -429, "900 K": -312}, "undoped_seebeck_coefficient_by_axis_microvolt_per_K": {"best conducting": {"300 K": 205, "600 K": 30, "900 K": -7}, "second": {"300 K": -204, "600 K": -211, "900 K": -197}, "third": {"300 K": -856, "600 K": -457, "900 K": -341}}, "undoped_conductivity_over_relaxation_time_1e18_per_ohm_m_s": {"300 K": 5.9e-05, "600 K": 0.03, "900 K": 0.31}, "undoped_conductivity_over_relaxation_time_by_axis_1e18_per_ohm_m_s": {"best conducting": {"300 K": 7.7e-05, "600 K": 0.037, "900 K": 0.37}, "second": {"300 K": 5.9e-05, "600 K": 0.03, "900 K": 0.3}, "third": {"300 K": 4e-05, "600 K": 0.024, "900 K": 0.27}}, "undoped_carriers_of_each_sign_per_cm3": {"300 K": 240000000000000.0, "600 K": 1.5e+17, "900 K": 1.8e+18}, "fermi_level_above_the_conduction_band_bottom_eV": {"300 K": [-0.03, 0.04, 0.24, null], "600 K": [-0.13, 0.0, 0.22, null], "900 K": [-0.18, -0.06, 0.19, null]}, "conductivity_mass_in_electron_masses": {"300 K": [0.19, 0.19, 0.24, null], "600 K": [0.2, 0.21, 0.25, null], "900 K": [0.23, 0.23, 0.27, null]}, "seebeck_mass_in_electron_masses": {"300 K": [0.29, 0.29, 0.31, null], "600 K": [0.3, 0.3, 0.34, null], "900 K": [0.32, 0.33, 0.38, null]}, "highest_power_factor_over_relaxation_time_1e10_W_per_m_K2_s": {"300 K": 4.2, "600 K": 16, "900 K": 31}, "doping_at_that_power_factor_per_cm3": {"300 K": 5e+20, "600 K": 5e+20, "900 K": 6e+20}, "seebeck_coefficient_at_that_power_factor_microvolt_per_K": {"300 K": -33, "600 K": -62, "900 K": -84}, "with_a_coefficient_of_at_least_100_microvolt_per_K": {"highest_power_factor_over_relaxation_time_1e10_W_per_m_K2_s": {"300 K": 3.4, "600 K": 9.3, "900 K": 25}, "doping_at_that_power_factor_per_cm3": {"300 K": 1e+19, "600 K": 4e+19, "900 K": 3e+20}, "seebeck_coefficient_at_that_power_factor_microvolt_per_K": {"300 K": -136, "600 K": -134, "900 K": -101}}, "gap_of_these_bands_eV": 0.54}, "ground_state": {"method": "r²SCAN+rVV10", "program": "dft", "energy_above_hull_meV_per_atom": 41, "magnetic_order": "none"}, "notes_on_the_results": {"notes": ["The bands are r²SCAN's, corrected by a fit to HSE06's own levels at 36 k-points. Near the edges the fit misses a point that is left out of it by about 4 meV, on average.", "The bands have a gap of 0.54 eV. HSE06 was made self-consistent on a thin k-mesh, which can widen a narrow gap by about 0.05 eV.", "Within 0.3 eV of their bottom, the conduction bands have minima at a point near k = (0, 0.33, 0) (2 valleys). Here k is in the reciprocal axes of the conventional cell. Valleys with a barrier of under 15 meV between them count as one. Where two bands cross, the interpolation can make the crossing look like a valley.", "The sums count the calculated bands' states within 1.2 eV of the band edges, with BoltzTraP2's limit on the Fermi function's argument (fd._FD_XMAX) set to 60. For the second set, our script finds the mean squared velocity at each energy in bins of 0.005 meV, on up to eight randomly shifted k-meshes.", "BoltzTraP2 interpolated the bands from 1,045 k-points that symmetry leaves distinct, and misses further points near the edges by about 1 meV. The crystal's lattice planes lie up to 9.5 Å apart, so each k-point near a band edge was put on a line of 12 across the zone, at right angles to those planes. As a check, the sums were repeated with lines of half as many, and with a Fourier series that is smoother from one line to the next, each time with other random shifts. That changes the given tables of Seebeck coefficients and conductivities by 2% or less, with a coefficient's size taken as at least 86 μV/K and at most 500.", "The undoped crystal's own electrons and holes change the coefficient by 10 μV/K or more up to 10¹⁸ per cm³ at 600 K and up to 10¹⁹ at 900 K, and the second set's often at heavier doping and lower temperature too. Those values hang on the gap, and on giving electrons and holes the same relaxation time.", "A null Seebeck coefficient at one doping is where the Fermi level would lie over 0.5 eV beyond the gap, which wasn't calculated.", "The highest power factor is sought among the dopings of 10¹⁷ to 10²¹ per cm³ that give the coefficient the carriers' own sign, and leave the Fermi level within 0.5 eV of the gap. At 300, 600 and 900 K it is still rising at one of those limits. At 300, 600 and 900 K its coefficient is under 100 μV/K in size, so the carriers' own conduction of heat would leave a poor thermoelectric.", "The remaining notes are on the crystal's structure and ground state.", "In r²SCAN+rVV10, a gap as narrow as this crystal's is often half the real one, or less."]}, "run_times": {"this_property": ["r²SCAN single point, 2 runs (12 atoms): 10 s (30 k-points) and 18 s (120 k-points) on 4 vCPUs (AMD EPYC).", "r²SCAN single point with band energies (12 atoms, 72 k-points, bands at 137 k-points): 17 s on 16 vCPUs (AMD EPYC).", "r²SCAN single point with band energies, 2 runs (12 atoms, 72 k-points): 19 s (bands at 24 k-points) and 19 s (bands at 8 k-points) on 4 vCPUs (AMD EPYC).", "r²SCAN+SOC single point with band energies, 9 runs (12 atoms, 60 k-points): from 21 s (bands at 20 k-points) to 81 s (bands at 82 k-points) on 16 vCPUs, summing to 7.1 min.", "Gaussian-process model of a hybrid's correction to the bands, 3 runs: 1 to 2 s each on 4 vCPUs (AMD EPYC), summing to 5 s.", "HSE06+SOC single point with band energies, 3 runs (12 atoms, 12 k-points, light settings): from 84 s (bands at 9 k-points) to 2.2 min (bands at 12 k-points) on 32 vCPUs (Intel Xeon), summing to 5.5 min.", "r²SCAN+SOC single point with band energies, 7 runs (12 atoms, 60 k-points): from 56 s to 1.8 min (both of those: bands at 94 k-points) on 16 vCPUs (Intel Xeon), summing to 9.0 min.", "BoltzTraP2, band interpolation and Boltzmann transport, 3 runs (12 atoms, 9 bands): from 28 s (1,045 irreducible k-points) to 44 s (819 irreducible k-points) on 4 vCPUs (AMD EPYC), summing to 1.9 min.", "BoltzTraP2, band interpolation and search for valleys (12 atoms, 9 bands, 394 irreducible k-points): 19 s on 4 vCPUs (AMD EPYC).", "Together these used 7.5 vCPU-hours."]}}